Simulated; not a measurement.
{"material": "amorphous SiO₂/largely crystalline HfO₂ with an oxide layer of 50% Ce and 50% Gd, at 10.9×10¹⁴ cations/cm²", "family": "thinner and thicker dipole layers between amorphous silica and largely crystalline hafnia", "design": {"dopant": "Ce", "codopant": "Gd", "share": 50, "cations": 12}, "added_cations_1e14_per_cm2": {"Ce": 5.44, "Gd": 5.44}, "method": "Learned potentials made this structure. NEP89 quenched the two films, and PET-MAD relaxed them, and then, with every mass set to 25 u, melted the middle of the stack at 5000 K, held it at 3200 K for 4.5 ps, cooled it to 1400 K in 9 ps and then to 100 K, and relaxed it. r²SCAN in VASP at 420 eV (PAW, Γ point, dipole correction) then relaxed it for up to 12 steps, towards 0.12 eV/Å. Atoms tagged 0 stayed where the potentials put them, and those tagged 2 moved as one body. A threshold shift is the vacuum step of a blank, which is the same stack with a layer of HfO₂, less this stack's. The learned potential is poor for open 4f shells, so it melted Y in place of Gd, and only the DFT relaxation tells the two apart. There Gd is trivalent, with its 4f electrons held in the core, so their levels are left out of the gap. Our DFT code has no PAW file of Eu, Gd or Yb with 4f in the core, so VASP calculated these cells. The undoped ones are our DFT code's. The blank's layer has as many cations as this one. What HSE06 adds to the blank is taken from a blank with eight. No cell was tested for whether bonds still join the silica to the hafnia.", "check_against_measurements": "At this dose the method failed its check. With La, Al and Y, mean shifts from the blank were 0.37 V off, where predicting no shift gives 0.29, though the three came out in the measured order. From the stack with no layer, which wasn't the check's zero, they were 0.20 V off. The measured values were interpolated or scaled from other doses, and the other elements and quantities are unchecked at this one. No measured shift was compared for Ce. Measured with Gd alone, in other stacks: about −0.35 V from a cap of unknown dose, though +0.11 V without the gate's silicon overlayer (Caraveo-Frescas et al., Applied Physics Letters, 2012).", "limits": "There is no silicon channel, gate metal or fixed charge, and the layer was put at the interface by hand. The potentials have no explicit long-range electrostatics. PET-MAD's energies favour large dipoles more than r²SCAN's do, so it probably exaggerates differences between layers. The slab's free faces can set its gap. The melt's height is fixed by an assumed volume for each oxide, which the added thickness mostly repeats.", "note": "This is one small glass. Its step scatters from glass to glass by 0.6 to 1.2 V, depending on the layer, so only the mean of many is a prediction. A state's shares are of its weight inside VASP's PAW spheres, and another division would give other shares.", "zero_of_the_shifts": "The blank only adds HfO₂ to HfO₂, which should shift nothing, yet its vacuum step lies 0.41 ± 0.05 V from that of the stack with no layer, for an unknown cause. So the zero of these shifts is unsure by about that much, and those from the blank were mostly more negative than the measured ones.", "threshold_shift_of_all_cells_V": {"mean": -0.702, "standard_error": 0.07, "cells": 125, "mean_from_the_stack_with_no_layer": -0.285}, "r2SCAN": {"vacuum_step_hafnia_less_silica_eV": -1.607, "slab_gap_eV": 1.3, "highest_filled_state_shares": {"O": 0.88, "Si": 0.0, "Hf": 0.04, "Ce": 0.05, "Gd": 0.04}, "lowest_empty_state_shares": {"O": 0.02, "Si": 0.0, "Hf": 0.0, "Ce": 0.98, "Gd": 0.0}, "threshold_shift_V": -0.197, "largest_force_left_eV_per_angstrom": 0.343, "dopants": {"Ce": {"effective_coordination_number": 5.07, "oxygen_bond_angstrom": 2.251, "share_of_its_oxygens_on_Si": 0.41, "share_of_its_oxygens_on_Hf": 0.44}, "Gd": {"effective_coordination_number": 5.88, "oxygen_bond_angstrom": 2.328, "share_of_its_oxygens_on_Si": 0.55, "share_of_its_oxygens_on_Hf": 0.31}}, "Si_O_Si_bridges": 39, "oxygens_on_one_Si": 18, "O_O_bonds": 0}, "structure_from_the_learned_potentials": {"cell_angstrom": [10.5, 10.5, 31.0], "elements": "O O Si O O O O O O Si Si O Si Si Si O O O Si O O O Si O O O Si Si O O Si O O O Si O Si O O Si O O O O O Si O Si O Si Si O O Si Si Si O O O O O Si O O O O Si Si O O O O Hf Hf O Hf O O Hf O Hf O O Hf Hf O Hf O Hf O O O O O O Hf O O O O O Hf O Hf O O Hf Hf O O Hf O O O O O O O O O Hf O O O O Hf O O Hf Hf Hf O O Hf O Hf Hf O O O O O Hf O O O O O O Ce O Gd Ce O O O O O O Gd Ce Gd Ce O Ce Ce Gd Gd O O O Gd O O O O O", "tags": "100001000111110101000100000111101001000111011101100111001001000100101010111212121111222121222211111122111121212122212122121122121111222222221122111111111111111111111111111111111", "positions_angstrom": [[5.35, 4.298, 10.24], [2.27, 1.735, 8.437], [4.449, 5.534, 6.24], [8.019, 7.15, 5.247], [8.524, 3.012, 6.472], [7.689, 4.21, 11.519], [5.318, 6.712, 5.499], [0.569, 9.319, 8.687], [6.514, 10.289, 7.738], [2.74, 0.751, 9.676], [9.425, 8.645, 14.521], [5.73, 8.42, 9.628], [8.96, 3.567, 12.405], [5.054, 0.867, 11.809], [6.81, 8.898, 8.555], [10.424, 2.471, 15.148], [5.598, 1.404, 5.874], [8.321, 9.042, 9.213], [6.651, 0.181, 6.139], [6.735, 7.722, 7.445], [9.37, 0.597, 7.891], [6.135, 2.092, 11.674], [8.494, 4.187, 7.584], [1.124, 5.967, 8.363], [9.398, 8.479, 6.938], [2.342, 7.92, 7.216], [1.857, 1.486, 6.85], [6.791, 7.296, 15.773], [4.075, 1.122, 10.534], [3.204, 7.373, 17.531], [9.077, 3.346, 15.31], [7.057, 4.287, 8.285], [5.412, 4.309, 12.899], [2.818, 5.676, 6.146], [5.484, 4.293, 8.629], [1.038, 4.438, 10.471], [4.62, 2.615, 6.372], [8.17, 0.663, 5.703], [8.886, 5.684, 7.168], [5.332, 8.406, 11.188], [3.116, 7.969, 13.922], [6.23, 7.271, 11.942], [1.88, 10.378, 6.618], [5.742, 9.897, 11.672], [5.492, 8.14, 15.202], [0.048, 4.996, 9.278], [4.791, 5.529, 7.835], [1.118, 4.884, 12.046], [0.24, 8.346, 15.435], [1.972, 9.331, 7.851], [1.638, 6.504, 6.896], [6.666, 5.941, 14.814], [1.811, 3.863, 13.055], [6.088, 3.71, 11.569], [9.27, 1.555, 6.568], [6.573, 7.714, 5.825], [9.484, 6.02, 9.914], [0.367, 1.914, 6.291], [4.869, 4.063, 5.64], [1.772, 6.396, 12.203], [4.868, 2.918, 7.974], [9.285, 6.987, 6.286], [3.149, 9.836, 8.843], [9.343, 4.808, 15.959], [9.59, 3.572, 8.612], [6.321, 9.27, 5.353], [2.383, 7.918, 12.452], [9.541, 9.507, 8.194], [1.56, 0.785, 10.776], [3.066, 2.214, 6.052], [9.957, 4.911, 12.462], [0.346, 6.641, 5.894], [4.876, 10.124, 21.325], [8.285, 4.993, 21.491], [9.841, 8.608, 21.248], [3.102, 0.768, 24.216], [6.563, 6.728, 17.304], [8.352, 9.86, 23.737], [4.962, 4.92, 21.406], [6.601, 7.455, 25.75], [1.448, 4.648, 21.615], [7.227, 9.093, 18.676], [1.487, 5.553, 19.869], [6.734, 2.246, 20.555], [10.102, 6.016, 24.227], [3.098, 4.642, 25.7], [8.355, 3.351, 25.323], [9.664, 10.24, 14.187], [4.853, 8.603, 25.321], [6.539, 8.767, 21.414], [1.353, 7.132, 23.934], [4.851, 1.887, 23.93], [4.852, 7.134, 23.932], [3.1, 9.892, 25.684], [5.071, 3.026, 21.372], [10.071, 1.71, 20.214], [3.275, 3.708, 18.749], [1.983, 0.762, 14.55], [10.069, 0.589, 22.095], [1.76, 8.145, 20.581], [10.1, 7.454, 25.75], [3.102, 6.015, 24.227], [3.045, 0.17, 22.022], [10.488, 7.023, 19.902], [6.93, 4.35, 20.095], [8.705, 3.0, 21.239], [6.601, 6.018, 24.224], [2.536, 8.773, 18.691], [10.106, 2.202, 25.743], [5.195, 0.912, 19.83], [8.352, 8.606, 25.322], [2.755, 10.202, 17.216], [8.357, 4.61, 23.744], [1.356, 1.886, 23.925], [1.348, 9.858, 23.736], [6.578, 5.871, 22.151], [6.604, 9.898, 25.693], [9.849, 2.84, 18.573], [4.858, 9.859, 23.738], [10.107, 4.644, 25.701], [1.196, 9.774, 21.551], [3.102, 2.198, 25.75], [1.736, 4.916, 16.758], [10.232, 5.682, 21.963], [4.848, 4.608, 23.744], [4.852, 3.351, 25.325], [0.994, 0.252, 19.833], [6.603, 4.645, 25.695], [1.132, 3.888, 18.432], [8.267, 9.784, 21.608], [7.368, 0.398, 17.841], [3.157, 5.55, 22.102], [8.351, 7.135, 23.933], [10.104, 0.767, 24.217], [6.602, 2.205, 25.746], [1.352, 8.602, 25.321], [6.602, 0.769, 24.218], [3.105, 7.452, 25.753], [10.102, 9.896, 25.692], [8.354, 1.886, 23.93], [5.599, 0.323, 16.744], [1.133, 3.013, 20.585], [1.355, 3.351, 25.323], [1.352, 4.607, 23.742], [4.788, 6.003, 19.702], [0.586, 8.015, 18.279], [5.633, 4.085, 17.21], [8.251, 3.487, 13.872], [4.491, 0.828, 13.326], [4.082, 1.882, 17.928], [3.766, 7.995, 11.48], [0.207, 6.509, 16.594], [0.629, 0.636, 12.682], [8.443, 6.572, 20.198], [9.986, 5.49, 18.435], [8.296, 0.594, 20.034], [6.952, 2.246, 18.568], [4.264, 8.912, 19.836], [4.041, 5.035, 15.161], [5.908, 3.566, 15.08], [4.044, 10.271, 15.191], [7.975, 4.183, 17.95], [4.107, 5.493, 17.529], [7.807, 2.79, 16.171], [6.397, 7.502, 19.518], [4.753, 6.442, 13.741], [2.159, 3.209, 15.14], [8.427, 6.587, 11.664], [4.114, 2.255, 15.744], [8.174, 8.141, 15.566], [6.634, 0.74, 22.094], [0.529, 0.395, 16.275], [9.094, 0.285, 17.093], [9.2, 7.795, 13.175], [1.75, 2.239, 17.272], [1.324, 9.081, 12.285], [9.678, 2.226, 11.998]]}, "structure_after_r2SCAN": {"cell_angstrom": [10.5, 10.5, 31.0], "elements": "O O Si O O O O O O Si Si O Si Si Si O O O Si O O O Si O O O Si Si O O Si O O O Si O Si O O Si O O O O O Si O Si O Si Si O O Si Si Si O O O O O Si O O O O Si Si O O O O Hf Hf O Hf O O Hf O Hf O O Hf Hf O Hf O Hf O O O O O O Hf O O O O O Hf O Hf O O Hf Hf O O Hf O O O O O O O O O Hf O O O O Hf O O Hf Hf Hf O O Hf O Hf Hf O O O O O Hf O O O O O O Ce O Gd Ce O O O O O O Gd Ce Gd Ce O Ce Ce Gd Gd O O O Gd O O O O O", "tags": "100001000111110101000100000111101001000111011101100111001001000100101010111212121111222121222211111122111121212122212122121122121111222222221122111111111111111111111111111111111", "positions_angstrom": [[5.306, 4.268, 10.224], [2.27, 1.735, 8.437], [4.449, 5.534, 6.24], [8.019, 7.15, 5.247], [8.524, 3.012, 6.472], [7.659, 4.055, 11.353], [5.318, 6.712, 5.499], [0.569, 9.319, 8.687], [6.514, 10.289, 7.738], [2.701, 0.733, 9.671], [9.351, 8.451, 14.328], [5.728, 8.501, 9.654], [8.902, 3.351, 12.225], [5.007, 0.858, 11.829], [6.81, 8.898, 8.555], [10.242, 2.101, 14.929], [5.598, 1.404, 5.874], [8.32, 9.04, 9.21], [6.651, 0.181, 6.139], [6.735, 7.722, 7.445], [9.37, 0.597, 7.891], [6.219, 1.899, 11.395], [8.494, 4.187, 7.584], [1.124, 5.967, 8.363], [9.398, 8.479, 6.938], [2.342, 7.92, 7.216], [1.857, 1.486, 6.85], [6.784, 6.926, 15.599], [3.948, 1.141, 10.63], [3.188, 7.21, 17.256], [8.869, 2.952, 15.099], [7.057, 4.287, 8.285], [5.366, 4.014, 12.79], [2.818, 5.676, 6.146], [5.484, 4.293, 8.629], [1.042, 4.354, 10.383], [4.62, 2.615, 6.372], [8.17, 0.663, 5.703], [8.886, 5.684, 7.168], [5.142, 8.3, 11.144], [3.152, 7.903, 13.722], [6.046, 7.152, 11.874], [1.88, 10.378, 6.618], [5.341, 9.753, 11.862], [5.464, 7.775, 15.127], [0.055, 4.966, 9.23], [4.791, 5.529, 7.835], [1.043, 4.709, 11.968], [0.196, 8.283, 15.23], [1.972, 9.331, 7.851], [1.638, 6.504, 6.896], [6.635, 5.636, 14.57], [1.714, 3.621, 12.907], [6.086, 3.525, 11.445], [9.27, 1.555, 6.568], [6.573, 7.714, 5.825], [9.49, 5.985, 9.868], [0.367, 1.914, 6.291], [4.869, 4.063, 5.64], [1.713, 6.195, 12.237], [4.868, 2.918, 7.974], [9.285, 6.987, 6.286], [3.149, 9.836, 8.843], [9.139, 4.414, 15.749], [9.59, 3.572, 8.612], [6.321, 9.27, 5.353], [2.305, 7.74, 12.316], [9.541, 9.507, 8.194], [1.466, 0.649, 10.702], [3.066, 2.214, 6.052], [9.886, 4.695, 12.365], [0.346, 6.641, 5.894], [4.62, 9.909, 21.069], [8.002, 4.823, 21.17], [9.569, 8.479, 20.887], [2.819, 0.602, 23.867], [6.665, 6.298, 17.112], [8.069, 9.693, 23.388], [4.69, 4.738, 21.09], [6.318, 7.288, 25.402], [1.172, 4.511, 21.303], [6.748, 8.946, 18.178], [1.219, 5.421, 19.573], [6.442, 2.072, 20.253], [9.818, 5.849, 23.878], [2.815, 4.475, 25.352], [8.072, 3.184, 24.975], [9.376, 10.035, 13.954], [4.57, 8.436, 24.972], [6.329, 8.608, 21.061], [1.07, 6.965, 23.586], [4.567, 1.72, 23.582], [4.569, 6.967, 23.584], [2.817, 9.725, 25.335], [4.756, 2.841, 20.999], [9.76, 1.545, 19.889], [2.925, 3.561, 18.545], [1.91, 0.444, 14.34], [9.786, 0.44, 21.759], [1.491, 7.987, 20.309], [9.817, 7.287, 25.401], [2.819, 5.848, 23.878], [2.77, 0.002, 21.683], [10.221, 6.876, 19.613], [6.635, 4.171, 19.815], [8.397, 2.817, 20.92], [6.318, 5.852, 23.875], [2.371, 8.479, 18.442], [9.823, 2.035, 25.395], [4.886, 0.684, 19.566], [8.069, 8.439, 24.973], [2.619, 10.014, 17.106], [8.074, 4.444, 23.395], [1.073, 1.719, 23.576], [1.064, 9.691, 23.388], [6.294, 5.698, 21.815], [6.321, 9.731, 25.344], [9.516, 2.698, 18.292], [4.574, 9.692, 23.389], [9.824, 4.477, 25.353], [0.922, 9.643, 21.217], [2.819, 2.031, 25.402], [1.473, 4.753, 16.52], [9.953, 5.528, 21.633], [4.564, 4.441, 23.396], [4.568, 3.184, 24.977], [0.714, 0.129, 19.516], [6.319, 4.478, 25.346], [0.768, 3.777, 18.2], [8.015, 9.646, 21.297], [7.151, 0.261, 17.492], [2.889, 5.382, 21.769], [8.067, 6.968, 23.584], [9.821, 0.6, 23.868], [6.319, 2.038, 25.398], [1.069, 8.435, 24.973], [6.319, 0.602, 23.87], [2.821, 7.285, 25.404], [9.818, 9.729, 25.343], [8.07, 1.719, 23.582], [5.476, 0.165, 16.257], [0.769, 2.894, 20.28], [1.072, 3.184, 24.974], [1.069, 4.44, 23.393], [4.541, 5.815, 19.385], [0.428, 7.796, 17.979], [5.361, 3.803, 16.944], [8.133, 3.121, 13.634], [4.671, 1.17, 13.396], [3.603, 1.622, 17.9], [3.584, 7.798, 11.226], [-0.152, 6.32, 16.277], [0.434, 0.394, 12.524], [8.173, 6.414, 19.905], [9.719, 5.344, 18.171], [8.009, 0.398, 19.686], [6.618, 2.041, 18.294], [4.017, 8.657, 19.646], [3.85, 4.724, 14.921], [5.57, 2.949, 14.832], [3.889, 10.076, 15.013], [7.623, 4.032, 17.628], [3.847, 5.19, 17.255], [7.586, 2.363, 15.926], [6.158, 7.314, 19.2], [4.701, 6.16, 13.623], [1.899, 3.015, 15.003], [8.284, 6.407, 11.548], [3.714, 1.965, 15.76], [8.222, 7.718, 15.408], [6.36, 0.572, 21.772], [0.376, 0.104, 16.156], [8.922, 0.0, 16.912], [9.199, 7.541, 13.024], [1.413, 2.042, 17.166], [1.205, 8.868, 12.15], [9.631, 2.04, 11.751]]}, "run_times": ["melt and quench of 2 cells with the learned potential PET-MAD, 64 runs (177 atoms): 2,506 to 5,642 s each on 4 vCPUs (AMD EPYC, Intel Xeon).", "r²SCAN relaxation in VASP, 128 runs (177 atoms): 2,319 to 20,330 s each on 16 vCPUs (AMD EPYC, Intel Xeon).", "HSE06 single point in VASP, 4 runs (177 atoms): 1,984 to 5,320 s each on 16 vCPUs (AMD EPYC)."]}